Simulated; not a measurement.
{"material": "amorphous Si₄₁H₃₈N₂₁ at 2.170 g/cm³", "family": "covalent amorphous films", "design": {"base": "Si", "second": "N", "second_percent": 21, "third": "H", "third_percent": 38, "fourth": null, "fourth_percent": 0, "packing": 93}, "nominal_atomic_percent": {"H": 38.0, "N": 21.0, "Si": 41.0}, "method": "One cell of this glass, which learned potentials quenched from the melt and DFT then relaxed. One cell's values scatter about the glass's. Springs hindered gas molecules from forming while it was hot, and where there is Si they also hinder any O from bonding to C or H. The density is an input. So fast a quench leaves far more dangling bonds than a real film has, and the composition may really crystallise or unmix. VASP then calculated the cells in r²SCAN+rVV10 at one k-point, without spin. A learned potential proposes how the ions follow a strain or a field, and directions in which it slides are pinned. That can leave one cell's modulus a fifth too high. The moduli are Voigt's averages, an upper bound. Neighbours are counted within 0.4 Å of the sum of their covalent radii but not across four-membered rings, and their means are over the atoms other than hydrogen. The mean bond length averages each kind of bond's median, and leaves out bonds to hydrogen. The formation energy is from the elements' crystals and molecules, with no correction. The electrons' responses are plain r²SCAN's. The spectrum is of independent electrons on a finer mesh, with the empty bands raised by HSE06's shift. The index is at 633 nm, from ε∞ in a finite field, with that spectrum's dispersion.", "check_against_measurements": {"summary": "Against measurements on deposited films, at their measured densities, this method's mean error, and its root-mean-square error in a change, were: Young's modulus 15% high and 31% (9 cases, and 4 with no value); index 31% high and 76% (10 cases, and 7 with no value); dielectric constant κ 4% low and 23% (13 cases, and 1 with no value). Over amorphous materials of all sorts, they were 1% high and 2% for 50 bond lengths, and 1% high and 13% for 53 coordination numbers. The index did no better than predicting no change. No formation energy or thermal conductivity was compared.", "properties": {"Young's modulus": {"bar": "missed, with an error in a change of 31%, against a bar of 22% and 143% for predicting no change", "least_change_taken_as_resolved": "37%"}, "dielectric constant κ": {"bar": "missed, with an error in a change of 23%, against a bar of 15% and 40% for predicting no change", "least_change_taken_as_resolved": "27%"}, "mean bond length": {"bar": "missed, with an error in a change of 2.7% among films, against a bar of 2% and 22% for predicting no change", "least_change_taken_as_resolved": "4%"}, "mean coordination number": {"bar": "missed, with an error in a change of 13% (15% among films), against a bar of 10% and 69% for predicting no change", "least_change_taken_as_resolved": "17%"}}, "failed": {"refractive index": "an error in a change of 76%, against a bar of 3.5% and 18% for predicting no change"}}, "atoms_in_the_cell": {"H": 51, "N": 29, "Si": 55}, "density_g_per_cm3": 2.17, "youngs_modulus_gpa": 92.404, "mean_coordination": 3.643, "mean_bond_length_angstrom": 1.925, "formation_energy_ev_per_atom": -0.33, "pressure_gpa": 2.819, "static_dielectric_constant": 9.199, "refractive_index": 2.211, "bulk_modulus_gpa": 66.677, "shear_modulus_gpa": 36.408, "electronic_dielectric_constant": 5.95, "hse06_gap_between_levels_at_gamma_ev": 1.301, "failures": [], "structure_from_the_learned_potential": {"cubic_cell_side_angstrom": 11.528, "positions_angstrom": {"H": [[7.843, 0.821, 7.631], [0.621, 9.309, 0.696], [6.757, 3.159, 4.983], [10.631, 5.04, 4.382], [5.978, 9.581, 10.788], [9.756, 6.179, 3.443], [5.22, 8.593, 8.252], [5.104, 6.926, 6.854], [6.844, 5.58, 7.53], [4.084, 8.408, 0.479], [3.34, 1.172, 10.439], [6.225, 0.339, 3.68], [4.205, 6.776, 2.181], [10.203, 1.403, 8.923], [1.432, 3.932, 7.52], [2.04, 10.468, 8.797], [1.514, 6.206, 4.417], [4.442, 10.503, 9.189], [0.227, 2.471, 7.416], [6.01, 3.591, 8.391], [5.125, 5.342, 3.469], [1.056, 4.671, 1.161], [10.401, 3.859, 2.461], [3.308, 10.504, 6.825], [3.86, 6.739, 4.537], [10.097, 10.393, 0.876], [0.152, 3.615, 9.746], [5.424, 3.909, 0.423], [10.396, 5.371, 1.702], [3.088, 8.435, 8.069], [1.523, 6.863, 2.074], [3.357, 3.734, 7.579], [2.306, 1.699, 8.285], [11.108, 8.313, 1.695], [8.815, 4.046, 4.108], [6.696, 2.46, 1.823], [7.278, 4.724, 1.459], [5.901, 11.238, 1.522], [2.542, 8.714, 10.378], [8.25, 1.245, 4.863], [1.665, 0.704, 6.216], [4.959, 4.668, 6.672], [2.666, 10.314, 0.997], [7.95, 2.325, 8.593], [4.653, 8.688, 5.852], [6.743, 4.775, 9.908], [9.702, 11.097, 3.784], [8.622, 2.358, 2.808], [10.05, 4.753, 10.992], [7.911, 0.452, 2.574], [4.054, 10.714, 0.016]], "N": [[7.099, 8.209, 6.524], [10.138, 7.976, 1.719], [2.276, 8.564, 5.326], [4.045, 10.631, 4.292], [8.581, 6.446, 0.08], [11.381, 5.72, 6.835], [2.926, 6.094, 0.019], [8.589, 10.496, 6.019], [0.51, 8.342, 8.78], [0.2, 10.015, 6.41], [10.678, 1.087, 5.651], [7.437, 9.978, 8.506], [8.714, 8.344, 4.229], [2.713, 6.059, 6.739], [9.807, 8.14, 6.949], [7.842, 9.505, 1.729], [5.956, 11.342, 6.186], [6.251, 9.206, 4.106], [5.748, 6.398, 0.063], [4.385, 5.796, 9.13], [7.113, 7.219, 9.294], [0.087, 6.731, 11.399], [10.021, 6.604, 9.175], [11.478, 8.074, 4.165], [1.463, 5.849, 9.222], [8.983, 8.855, 10.647], [7.047, 6.972, 2.53], [2.829, 3.557, 10.151], [10.208, 10.415, 8.702]], "Si": [[10.28, 3.532, 10.217], [3.512, 2.047, 1.834], [10.081, 7.599, 3.55], [11.326, 4.5, 5.546], [10.942, 9.189, 7.722], [3.175, 0.464, 3.629], [7.156, 6.127, 1.036], [1.05, 11.133, 3.397], [1.223, 10.608, 1.105], [7.382, 11.165, 1.467], [1.414, 6.073, 0.836], [8.656, 7.25, 10.084], [11.207, 0.3, 8.921], [9.919, 6.48, 7.424], [5.731, 10.785, 4.52], [7.621, 4.38, 4.895], [10.164, 6.444, 0.762], [2.104, 9.004, 9.002], [3.455, 9.714, 5.597], [5.516, 2.215, 8.556], [10.148, 1.769, 0.183], [9.254, 0.182, 5.041], [5.957, 6.02, 9.917], [3.654, 2.272, 4.991], [8.976, 3.328, 8.275], [5.565, 2.501, 0.856], [1.523, 3.261, 4.571], [5.972, 7.918, 5.27], [4.253, 6.966, 0.729], [2.505, 2.166, 11.208], [6.215, 1.236, 10.515], [0.016, 1.571, 4.018], [1.364, 5.389, 7.577], [0.747, 9.274, 4.901], [6.673, 8.463, 8.187], [5.277, 1.421, 6.421], [8.321, 0.491, 11.048], [3.293, 2.729, 8.675], [3.267, 3.939, 3.225], [2.55, 6.858, 5.199], [4.292, 5.784, 7.372], [7.437, 8.56, 3.079], [7.406, 11.055, 7.138], [0.604, 0.761, 11.084], [2.908, 5.296, 10.036], [9.228, 9.218, 0.785], [10.04, 2.436, 2.417], [8.768, 10.239, 9.617], [5.09, 10.737, 10.505], [0.149, 6.897, 9.686], [8.626, 8.776, 5.884], [6.374, 6.044, 3.875], [8.128, 5.075, 7.025], [0.385, 0.169, 6.709], [10.495, 2.644, 6.638]]}}, "structure_relaxed_by_dft": {"cubic_cell_side_angstrom": 11.528, "positions_angstrom": {"H": [[7.877, 0.768, 7.686], [0.651, 9.309, 0.752], [6.78, 3.129, 4.979], [10.542, 5.043, 4.39], [5.969, 9.593, 10.777], [9.785, 6.214, 3.449], [5.214, 8.538, 8.26], [5.106, 6.905, 6.84], [6.868, 5.552, 7.511], [4.1, 8.406, 0.293], [3.32, 1.149, 10.439], [6.338, 0.303, 3.72], [4.178, 6.918, 2.163], [10.208, 1.389, 8.995], [1.406, 3.929, 7.501], [1.999, 10.464, 8.856], [1.502, 6.278, 4.431], [4.444, 10.481, 9.116], [0.251, 2.435, 7.447], [6.037, 3.607, 8.384], [5.096, 5.394, 3.381], [1.043, 4.511, 0.991], [10.312, 3.866, 2.423], [3.289, 10.58, 6.856], [3.891, 6.774, 4.552], [10.095, 10.429, 0.858], [0.132, 3.65, 9.781], [5.446, 3.889, 0.366], [10.445, 5.38, 1.732], [3.112, 8.451, 8.136], [1.423, 6.653, 2.129], [3.335, 3.85, 7.653], [2.289, 1.776, 8.242], [11.124, 8.378, 1.681], [8.808, 4.157, 4.017], [6.724, 2.407, 1.755], [7.286, 4.695, 1.491], [5.86, 11.239, 1.493], [2.466, 8.712, 10.439], [8.22, 1.239, 4.889], [1.671, 0.729, 6.244], [4.963, 4.637, 6.664], [2.716, 10.318, 1.045], [7.948, 2.263, 8.603], [4.675, 8.729, 5.97], [6.748, 4.728, 9.927], [9.7, 11.109, 3.778], [8.554, 2.33, 2.823], [9.897, 4.683, 11.003], [7.906, 0.49, 2.517], [3.998, 10.727, 11.463]], "N": [[7.096, 8.194, 6.521], [10.157, 8.014, 1.719], [2.317, 8.624, 5.324], [4.063, 10.686, 4.305], [8.593, 6.436, 0.117], [11.373, 5.723, 6.819], [2.924, 6.07, 0.03], [8.61, 10.483, 6.039], [0.5, 8.313, 8.769], [0.211, 10.027, 6.427], [10.658, 1.085, 5.681], [7.451, 9.923, 8.52], [8.713, 8.365, 4.225], [2.715, 6.082, 6.728], [9.801, 8.129, 6.959], [7.83, 9.525, 1.739], [5.955, 11.26, 6.227], [6.217, 9.18, 4.114], [5.749, 6.374, 0.078], [4.398, 5.791, 9.129], [7.122, 7.179, 9.304], [0.095, 6.683, 11.395], [10.016, 6.582, 9.182], [11.49, 8.126, 4.175], [1.48, 5.841, 9.207], [8.983, 8.837, 10.661], [7.051, 6.976, 2.537], [2.842, 3.548, 10.165], [10.217, 10.406, 8.713]], "Si": [[10.244, 3.504, 10.203], [3.519, 2.077, 1.84], [10.096, 7.639, 3.562], [11.314, 4.515, 5.509], [10.943, 9.184, 7.715], [3.205, 0.556, 3.656], [7.156, 6.102, 1.061], [1.073, 11.186, 3.408], [1.267, 10.614, 1.131], [7.344, 11.175, 1.451], [1.403, 5.945, 0.83], [8.66, 7.222, 10.106], [11.215, 0.289, 8.95], [9.917, 6.466, 7.429], [5.755, 10.775, 4.555], [7.61, 4.39, 4.836], [10.185, 6.459, 0.793], [2.08, 8.994, 9.04], [3.501, 9.783, 5.636], [5.519, 2.224, 8.447], [10.114, 1.734, 0.188], [9.237, 0.178, 5.047], [5.966, 5.982, 9.932], [3.653, 2.345, 5.077], [8.965, 3.261, 8.242], [5.56, 2.484, 0.82], [1.524, 3.254, 4.646], [5.938, 7.897, 5.284], [4.244, 6.992, 0.692], [2.521, 2.169, 11.224], [6.156, 1.25, 10.435], [0.006, 1.612, 4.012], [1.366, 5.387, 7.552], [0.775, 9.323, 4.905], [6.674, 8.422, 8.189], [5.618, 1.541, 6.222], [8.269, 0.487, 11.003], [3.32, 2.752, 8.665], [3.293, 3.928, 3.274], [2.569, 6.913, 5.197], [4.286, 5.75, 7.363], [7.425, 8.564, 3.087], [7.402, 11.018, 7.157], [0.611, 0.764, 11.104], [2.922, 5.279, 10.039], [9.219, 9.244, 0.791], [9.973, 2.43, 2.425], [8.768, 10.215, 9.62], [5.061, 10.726, 10.448], [0.153, 6.867, 9.685], [8.619, 8.772, 5.887], [6.342, 6.057, 3.877], [8.142, 5.035, 6.986], [0.389, 0.185, 6.724], [10.538, 2.651, 6.644]]}}, "run_times": ["melt and quenches on learned NEPs in LAMMPS, and an anneal on PET-MAD-S 1.6, 6 runs (135 to 139 atoms): 8,286 to 8,560 s each on 4 vCPUs (AMD EPYC).", "r²SCAN+rVV10 relaxation in VASP, 6 runs (135 to 139 atoms): 518 to 2,145 s each on 16 vCPUs (AMD EPYC, Intel Xeon).", "r²SCAN response to a field in VASP, 4 runs (135 to 139 atoms): 1,086 to 2,110 s each on 16 vCPUs (AMD EPYC).", "r²SCAN+rVV10 force constants in VASP, 4 runs (135 to 139 atoms): 619 to 937 s each on 16 vCPUs (AMD EPYC, Intel Xeon).", "r²SCAN+rVV10 elastic constants in VASP, 6 runs (135 to 139 atoms): 818 to 1,916 s each on 16 vCPUs (AMD EPYC, Intel Xeon).", "HSE06 levels in VASP, 4 runs (135 to 139 atoms): 133 to 153 s each on 16 vCPUs (AMD EPYC).", "r²SCAN optical spectrum in VASP, 4 runs (135 to 139 atoms): 412 to 726 s each on 16 vCPUs (AMD EPYC)."]}